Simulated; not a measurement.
{"material": "amorphous LaScO₃ on Si", "family": "amorphous insulators on silicon, germanium and other cubic channels", "design": {"channel": "Si", "host": "La", "guest": "Sc", "share": 0.5, "nitrogen": 0}, "what": "one cell of amorphous LaScO₃", "formula": "La20Sc20O60", "method": "Quenched from the melt with the learned potential PET-MAD, which also gave the vibrations, and relaxed with its cell in r²SCAN (our DFT code). The gap with vibrations is from one snapshot, so its difference from the gap at rest is noisy. A gap is at Γ. It passes over one filled level for every 20 anions, and up to as many empty ones that are spread over fewer than ten atoms. The optical permittivity is from r²SCAN in VASP.", "check_against_measurements": {"summary": "This method failed its check, against internal photoemission from one group on 12 channels and photoemission from seven groups on silicon. Between channels, a change in the insulator's conduction edge over the channel's valence edge was 0.68 eV off (root mean square), where 0.5 was allowed and predicting no change gives 0.70. A change of insulator was 0.69 eV off for electrons, against 0.64, and 0.87 for holes, against 0.92. Without silica, both were about twice as far off as predicting no change. Against internal photoemission, the conduction edges of insulators other than silica lay 0.5 eV too low on silicon, on average, and 0.5 eV too high on germanium. Barriers for holes were 0.7 eV too high on average, and Al₂O₃'s and HfO₂'s on silicon 0.9 to 2.3 eV too high. Nine of the alloy channels weren't compared, SiGe among them. The channel's gap, which the barrier for electrons subtracts, is unchecked, as are the density, the permittivity and the bonds.", "properties": {}}, "caveats": ["By our own rule, a cell is partly crystallised if its cations' strongest Bragg peak is over half a perfect crystal's. Glassy ones have 0.15 to 0.4 of it, and some lie between.", "The hybrid's gaps of these glasses can miss those of real films by about 2 eV either way. Silica's is 9.9 eV against a measured 8.9 (Afanas'ev and Stesmans, 2000)."], "quench_ps": 14.1, "partly_crystallised": false, "density_g_cm3": 5.107, "optical_permittivity_zz": 4.269, "gap_ev": {"r2scan": 3.909, "hse06": 4.941, "dielectric_dependent_pbe0": 5.546, "dielectric_dependent_pbe0_with_vibrations": 5.34}, "cations": {"La": {"anions_around": 6.6, "median_bond_angstrom": 2.464}, "Sc": {"anions_around": 5.5, "median_bond_angstrom": 2.097}}, "largest_force_left_ev_angstrom": 0.024, "structure_from_learned_potential": {"lattice_angstrom": [[11.454, 0.0, 0.0], [0.0, 11.454, 0.0], [0.0, 0.0, 11.454]], "sites_fractional": [["O", 0.6187, 0.8623, 0.3635], ["La", 0.2669, 0.1098, 0.5185], ["La", 0.1715, 0.6149, 0.2178], ["O", 0.9759, 0.3735, 0.8279], ["La", 0.8377, 0.9246, 0.1165], ["O", 0.0472, 0.2544, 0.0569], ["Sc", 0.1877, 0.057, 0.82], ["La", 0.4276, 0.2457, 0.8141], ["O", 0.814, 0.8363, 0.7545], ["Sc", 0.6036, 0.7422, 0.1075], ["Sc", 0.6385, 0.9701, 0.4963], ["O", 0.6953, 0.1318, 0.5084], ["O", 0.4413, 0.842, 0.8595], ["O", 0.8734, 0.4707, 0.2466], ["O", 0.6487, 0.3222, 0.7596], ["La", 0.9333, 0.5092, 0.4392], ["O", 0.4929, 0.3262, 0.9873], ["O", 0.9311, 0.7575, 0.0486], ["La", 0.6603, 0.4437, 0.9299], ["O", 0.3115, 0.5487, 0.3514], ["O", 0.255, 0.1756, 0.9388], ["La", 0.5713, 0.4905, 0.6357], ["O", 0.7495, 0.7246, 0.2203], ["O", 0.0498, 0.1453, 0.7551], ["O", 0.7789, 0.6545, 0.4799], ["O", 0.306, 0.8086, 0.458], ["O", 0.6349, 0.4983, 0.2966], ["O", 0.0939, 0.4435, 0.3403], ["O", 0.1747, 0.8197, 0.1684], ["Sc", 0.0078, 0.2034, 0.4251], ["Sc", 0.2364, 0.4089, 0.4497], ["Sc", 0.0135, 0.3467, 0.2062], ["O", 0.9786, 0.6714, 0.3051], ["O", 0.4744, 0.0495, 0.4675], ["O", 0.5533, 0.5963, 0.0241], ["O", 0.0595, 0.0486, 0.4907], ["Sc", 0.0657, 0.312, 0.6826], ["O", 0.5105, 0.0833, 0.9046], ["La", 0.3893, 0.6463, 0.9084], ["Sc", 0.3126, 0.2019, 0.2618], ["O", 0.1185, 0.893, 0.7536], ["O", 0.6957, 0.6249, 0.7558], ["O", 0.237, 0.9498, 0.9602], ["Sc", 0.7532, 0.2444, 0.6273], ["La", 0.0966, 0.8085, 0.9607], ["O", 0.0067, 0.7887, 0.5146], ["Sc", 0.7177, 0.7534, 0.6267], ["Sc", 0.9966, 0.5216, 0.9127], ["La", 0.1171, 0.8841, 0.3603], ["O", 0.7951, 0.8897, 0.5273], ["Sc", 0.5514, 0.2201, 0.4385], ["Sc", 0.2745, 0.4913, 0.7088], ["O", 0.5093, 0.8876, 0.102], ["La", 0.4563, 0.4855, 0.195], ["O", 0.8888, 0.26, 0.3063], ["O", 0.9763, 0.6713, 0.8245], ["Sc", 0.8616, 0.795, 0.393], ["Sc", 0.6302, 0.6665, 0.3596], ["O", 0.8009, 0.1066, 0.7433], ["O", 0.3858, 0.0858, 0.1424], ["O", 0.3691, 0.473, 0.5603], ["O", 0.1471, 0.2704, 0.5238], ["Sc", 0.8086, 0.7074, 0.8793], ["La", 0.9058, 0.188, 0.9164], ["O", 0.3074, 0.5675, 0.0722], ["O", 0.8305, 0.5561, 0.981], ["La", 0.9428, 0.9766, 0.6483], ["O", 0.7508, 0.0738, 0.002], ["La", 0.3948, 0.8705, 0.6671], ["La", 0.152, 0.0791, 0.1065], ["Sc", 0.3682, 0.6448, 0.4893], ["La", 0.0992, 0.7011, 0.6659], ["La", 0.4283, 0.9027, 0.2942], ["La", 0.2182, 0.3742, 0.9878], ["O", 0.3016, 0.3434, 0.168], ["O", 0.4941, 0.6925, 0.249], ["O", 0.5934, 0.8853, 0.6484], ["O", 0.2605, 0.0307, 0.329], ["La", 0.669, 0.9676, 0.8375], ["O", 0.5879, 0.2467, 0.2751], ["O", 0.5389, 0.6641, 0.5189], ["Sc", 0.4066, 0.9694, 0.9878], ["O", 0.3658, 0.2687, 0.4159], ["O", 0.1832, 0.5599, 0.8557], ["O", 0.6408, 0.348, 0.5205], ["O", 0.4351, 0.4792, 0.7987], ["La", 0.5832, 0.1718, 0.0846], ["O", 0.0535, 0.5023, 0.0837], ["O", 0.7287, 0.324, 0.0829], ["O", 0.9164, 0.2977, 0.5679], ["O", 0.3241, 0.0637, 0.712], ["Sc", 0.8807, 0.6194, 0.1542], ["O", 0.928, 0.9248, 0.2938], ["O", 0.9999, 0.0015, 0.998], ["Sc", 0.7375, 0.3556, 0.2549], ["O", 0.2354, 0.3294, 0.7551], ["O", 0.7092, 0.8158, 0.9787], ["O", 0.1229, 0.4996, 0.5901], ["O", 0.1237, 0.2113, 0.2817], ["O", 0.3121, 0.6792, 0.6717]]}, "structure_after_r2scan": {"lattice_angstrom": [[11.451, -0.023, 0.08], [-0.023, 11.561, -0.077], [0.08, -0.077, 11.389]], "sites_fractional": [["O", 0.6214, 0.8655, 0.3563], ["La", 0.2643, 0.1131, 0.5194], ["La", 0.1734, 0.6145, 0.2181], ["O", 0.975, 0.3739, 0.832], ["La", 0.8367, 0.9202, 0.117], ["O", 0.0445, 0.2559, 0.0582], ["Sc", 0.1871, 0.0577, 0.8202], ["La", 0.428, 0.2477, 0.8166], ["O", 0.8126, 0.8347, 0.7534], ["Sc", 0.603, 0.7394, 0.1089], ["Sc", 0.6393, 0.9689, 0.4945], ["O", 0.6954, 0.1296, 0.5075], ["O", 0.4381, 0.8438, 0.8572], ["O", 0.8737, 0.4723, 0.2477], ["O", 0.6442, 0.3224, 0.759], ["La", 0.9354, 0.5101, 0.4421], ["O", 0.4944, 0.3301, 0.9913], ["O", 0.9336, 0.7559, 0.0469], ["La", 0.6632, 0.4439, 0.9289], ["O", 0.312, 0.5471, 0.3504], ["O", 0.2546, 0.1782, 0.939], ["La", 0.571, 0.4901, 0.6321], ["O", 0.7512, 0.72, 0.2193], ["O", 0.0492, 0.145, 0.7575], ["O", 0.7797, 0.6535, 0.4792], ["O", 0.3042, 0.8058, 0.4564], ["O", 0.6339, 0.4968, 0.2966], ["O", 0.0953, 0.4447, 0.3403], ["O", 0.1782, 0.8146, 0.1669], ["Sc", 0.0068, 0.2051, 0.4289], ["Sc", 0.2368, 0.4112, 0.4494], ["Sc", 0.0135, 0.3483, 0.2095], ["O", 0.981, 0.6716, 0.3048], ["O", 0.474, 0.0462, 0.4682], ["O", 0.5546, 0.5951, 0.0238], ["O", 0.0573, 0.0509, 0.4915], ["Sc", 0.0632, 0.3074, 0.6885], ["O", 0.5098, 0.0842, 0.9049], ["La", 0.3931, 0.6474, 0.9069], ["Sc", 0.3131, 0.2006, 0.2619], ["O", 0.1223, 0.8958, 0.7515], ["O", 0.6956, 0.6239, 0.754], ["O", 0.2355, 0.9546, 0.9614], ["Sc", 0.7509, 0.242, 0.6288], ["La", 0.1005, 0.809, 0.962], ["O", 0.007, 0.7923, 0.5139], ["Sc", 0.7143, 0.7532, 0.625], ["Sc", 0.9982, 0.5246, 0.9103], ["La", 0.1177, 0.885, 0.3581], ["O", 0.7937, 0.8874, 0.5265], ["Sc", 0.552, 0.2164, 0.4388], ["Sc", 0.2733, 0.4933, 0.7079], ["O", 0.5004, 0.8771, 0.0992], ["La", 0.4558, 0.4829, 0.1917], ["O", 0.8888, 0.2693, 0.3145], ["O", 0.9761, 0.6705, 0.8189], ["Sc", 0.8642, 0.7925, 0.3925], ["Sc", 0.6326, 0.6629, 0.3576], ["O", 0.7976, 0.1058, 0.746], ["O", 0.3904, 0.0855, 0.1428], ["O", 0.3713, 0.4751, 0.558], ["O", 0.1451, 0.2738, 0.5245], ["Sc", 0.8086, 0.7058, 0.8755], ["La", 0.9004, 0.1872, 0.9226], ["O", 0.3092, 0.5638, 0.0701], ["O", 0.8315, 0.5576, 0.9792], ["La", 0.9409, 0.9754, 0.6485], ["O", 0.7483, 0.0691, 0.0064], ["La", 0.3927, 0.873, 0.6648], ["La", 0.1487, 0.0861, 0.1052], ["Sc", 0.3711, 0.645, 0.4874], ["La", 0.1022, 0.7049, 0.6632], ["La", 0.4285, 0.9024, 0.2947], ["La", 0.2156, 0.3772, 0.9873], ["O", 0.2976, 0.34, 0.1688], ["O", 0.4949, 0.6891, 0.2533], ["O", 0.5923, 0.8853, 0.6477], ["O", 0.26, 0.032, 0.3293], ["La", 0.6661, 0.9633, 0.84], ["O", 0.5925, 0.2458, 0.2757], ["O", 0.5416, 0.6666, 0.5206], ["Sc", 0.4054, 0.9695, 0.9891], ["O", 0.3672, 0.2668, 0.4156], ["O", 0.1834, 0.5653, 0.8559], ["O", 0.6403, 0.3434, 0.5202], ["O", 0.4343, 0.4798, 0.7964], ["La", 0.5834, 0.1741, 0.084], ["O", 0.0522, 0.505, 0.0833], ["O", 0.7354, 0.3221, 0.0797], ["O", 0.9154, 0.2962, 0.5741], ["O", 0.3244, 0.0667, 0.7113], ["Sc", 0.8841, 0.6174, 0.1529], ["O", 0.9281, 0.9226, 0.2934], ["O", 0.9979, 0.0027, 0.0007], ["Sc", 0.7387, 0.3563, 0.2553], ["O", 0.2335, 0.3331, 0.7566], ["O", 0.7083, 0.8121, 0.9792], ["O", 0.1283, 0.5053, 0.5856], ["O", 0.1211, 0.2119, 0.2835], ["O", 0.3141, 0.6799, 0.6708]]}, "run_times": ["r²SCAN and HSE06 on the channel's crystal in our DFT code (8 atoms): 26 s on 16 vCPUs (Intel Xeon).", "melt, quench and vibrations of the glass with PET-MAD, 6 runs (100 atoms): 2,043 to 2,118 s each on 4 vCPUs (AMD EPYC).", "r²SCAN relaxation of the glass in our DFT code, 6 runs (100 atoms): 109 to 695 s each on 16 vCPUs (AMD EPYC, Intel Xeon).", "levels of the glass in our DFT code, once with HSE06 and twice with dielectric-dependent PBE0, 6 runs (100 atoms): 292 to 590 s each on 16 vCPUs (AMD EPYC, Intel Xeon).", "melt and quench of the insulator on the channel with PET-MAD, 10 runs (214 atoms): 455 to 1,209 s each on 16 vCPUs (AMD EPYC, Intel Xeon).", "r²SCAN relaxation of the stack in our DFT code, 10 runs (214 atoms): 122 to 352 s each on 16 vCPUs (AMD EPYC, Intel Xeon)."]}